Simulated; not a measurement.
{"formula": "Ga2AsP", "space_group": "R3m", "property": "point defect", "of": {"defect": "As vacancy"}, "method": {"name": "r²SCAN supercell at one k-point, searched from several starting structures in PBEsol, corrected for its size, and set against HSE06's band edges", "program": "VASP 6.6.1, with our DFT code for the band edges and the permittivity, and pydefect 0.10.1 for the correction", "known_error": "Seven anion vacancies' levels were 0.6 eV from measured ones on average; formation energies were 0.5 eV off for Schottky and Frenkel pairs, nearly all in halides, and a like calculation of neutral oxygen vacancies was 0.8 eV off."}, "notes": ["Charges from +3 to −3 were calculated, in a supercell of 48 atoms whose images lie 10.4 Å apart. There, at one mean-value k-point, away from Γ, VASP relaxed 19 defect structures with PBEsol, and then, with r²SCAN, the best at each charge that the defect held. A relaxation stops, often at its first step in the second functional, once it is predicted to gain under 4 meV more in the first or 8 meV in the second, and that gain is counted. One that runs out of steps may have up to 50 meV left. The size correction (after Kumagai and Oba) uses a static permittivity of 12.3 to 12.4 by axis.", "The remaining notes are on the crystal's structure and ground state.", "The gap in r²SCAN is typically 20 to 30% too narrow, by our tests."], "caution": "Some of these results are doubtful; see the notes after them.", "structure": {"cell": {"a": 3.93, "c": 19.261}, "sites": [["Ga", "3a", 0, 0, 0], ["Ga", "3a", 0, 0, 0.4952], ["As", "3a", 0, 0, 0.6224], ["P", "3a", 0, 0, 0.1226]], "relaxed_in": "r²SCAN", "starting_structure": "a calculated one from the Materials Project"}, "values": {"host_band_gap_eV": 1.85, "stable_charges": [1, 0, -1, -2, -3], "further_charges_may_be_stable": true, "transition_levels": [{"charges": "+1/0", "above_valence_band_eV": 0.64, "below_conduction_band_eV": 1.21}, {"charges": "0/-1", "above_valence_band_eV": 0.79, "below_conduction_band_eV": 1.07}, {"charges": "-1/-2", "above_valence_band_eV": 1.32, "below_conduction_band_eV": 0.53}, {"charges": "-2/-3", "above_valence_band_eV": 1.75, "below_conduction_band_eV": 0.11}], "formation_energy_with_fermi_level_at_valence_band_top_eV": {"+3": 2.26, "+2": 2.31, "+1": 2.0, "0": 2.65, "-1": 3.43, "-2": 4.76, "-3": 6.5}, "formation_energy_with_fermi_level_in_mid_gap_eV": 2.51, "growth_for_these_energies": {"favours_the_defect": "most", "chemical_potentials_from_elements_at_0_K_eV": {"As": -0.91}, "in_equilibrium_with": ["the phases into which the crystal would decompose, in its place", "elemental Ga", "solid GaP from the Materials Project"]}, "opposite_growth": {"chemical_potentials_from_elements_at_0_K_eV": {"As": 0.0}, "in_equilibrium_with": ["the phases into which the crystal would decompose, in its place", "elemental As"], "adds_to_formation_energy_eV": 0.91}, "unpaired_electrons": {"+1": 0, "0": 1, "-1": 0, "-2": 1, "-3": 0}, "capture_of_a_carrier": {"charge_before": 0, "captures": "electron", "zero_phonon_line_eV": 1.07, "relaxation_energy_eV": 0.25, "mean_phonon_energy_meV": 23, "huang_rhys_factor": null, "classical_barrier_to_nonradiative_capture_eV": 0.66, "emission_peak_if_radiative_eV": 0.81, "emission_width_at_300_K_eV": 0.28}}, "ground_state": {"method": "r²SCAN", "program": "our DFT code", "energy_above_hull_meV_per_atom": 10, "magnetic_order": "none"}, "notes_on_the_results": {"notes": ["Aligned by the mean electrostatic potential, HSE06's valence-band top lies 0.20 eV below r²SCAN's, and its conduction-band bottom 0.21 eV above r²SCAN's, whose gap is 1.45 eV with the supercell's settings. Unless it is said below, a deep level stays put while those edges move, so its depth changes by that edge's shift.", "At a charge of +1, its 4 nearest Ga (at first 2.42 to 2.45 Å away) move by up to 0.4 Å outwards and 0.5 Å inwards. At a charge of 0, with one unpaired electron and 49% of the atoms' spin on two Ga, its 4 nearest Ga (at first 2.42 to 2.45 Å away) move by up to 0.3 Å outwards and 0.7 Å inwards. At a charge of −1, its 4 nearest Ga (at first 2.42 to 2.45 Å away) move by 0.3 to 0.5 Å inwards. At a charge of −2, with one unpaired electron and 31% of the atoms' spin on one Ga, one Ga atom nearby moves 1.2 Å towards the site, and then has 3 Ga at 2.58 to 3.07 Å, 1 P at 2.66 Å and 2 As at 2.79 Å. At a charge of −3, its 4 nearest Ga (at first 2.42 to 2.45 Å away) move by 0.5 to 0.7 Å inwards.", "At a charge of +3 it or the atoms near it can rearrange, but the best such structure that was found misses being stable by 0.25 eV where it comes nearest: its 4 nearest Ga (at first 2.42 to 2.45 Å away) move about 0.45 Å outwards.", "These energies put the crystal 10 meV per atom above its competing phases of other formulas, which is within the functional's error, so it is taken as level with them, which narrows the chemical potentials' range or fixes them.", "At a charge of 0 the defect can capture an electron from the conduction-band bottom, which frees 1.07 eV. The atoms then move, by 9.7 amu^½ Å in mass-weighted distance, and give 0.25 eV to phonons, so the emission peaks at 0.81 eV. Of that relaxation, 0.04 eV is the correction for the cell's size, mostly for the ions' polarisation beyond it. The motion and its forces are only those within the cell. By the forces that set off that motion, the phonons' mean energy is 23 meV, and so the Huang–Rhys factor is 11. That makes the band 0.18 eV wide at half its height in the cold, and 0.28 eV at 300 K. The two states' parabolas cross 0.66 eV up, which is the classical barrier to capture without light. Any error in HSE06's gap passes into these energies. Stiff modes rule the phonons' mean energy, and far softer ones the atoms' motion, so that Huang–Rhys factor can't be trusted. In our tests in GaN, this method's emission peaks were 0.15 to 0.9 eV too low.", "That near the conduction-band bottom, and at so high a charge, (−2/−3) may not lie in the gap at all, given the error of the correction for the cell's size.", "With the Fermi level at the conduction-band bottom, P on As's site and a distant vacancy of P together cost 1.0 eV less, so there this vacancy may turn into such a pair.", "The size correction reaches 1.8 eV, so the energy at a charge of −3 is less sure. The level (−2/−3) lies inside r²SCAN's own conduction band, and would leave the gap if it moved with that edge to HSE06's. The charge 0 is stable by only 0.07 eV, which is within this method's error, so it may not be stable at all. Only the nearest neighbours are listed, so longer bonds may be left out.", "The remaining notes are on the crystal's structure and ground state.", "Another structure of this formula, one from Alexandria in space group I-42d, lies 6 meV per atom below the crystal."]}, "run_times": {"this_property": ["Our DFT code, r²SCAN single point (4 atoms, 108 k-points): 2 s on 4 vCPUs (AMD EPYC 9R45).", "Our DFT code, HSE06 single point with band energies (4 atoms, 196 k-points, bands at 1 k-point): 16 s on 16 vCPUs (AMD EPYC).", "Our DFT code, r²SCAN single point with band energies (4 atoms, 256 k-points, bands at 4 k-points): 5 s on 4 vCPUs (Intel Xeon 6975P-C).", "Our DFT code, r²SCAN DFPT Γ-point phonons, permittivity and Born charges with their ground state (4 atoms, 256 k-points, 864-point k-mesh for the density and further k-points of its own for the field's response): 1.8 min on 4 vCPUs (AMD EPYC).", "pydefect, finite-size charge corrections, 24 runs: 1 to 4 s each on 4 vCPUs (AMD EPYC), summing to 51 s.", "Its runs, timed or not, include those on the perfect crystal, and any on an element, but not those behind its hull of competing phases."]}}